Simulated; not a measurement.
{"molecule": "Al(OAc)2", "what": "The cross section and rate for the ionisation of bis(acetato)aluminium by electrons, with its polarisability, in the gas", "formula": "C4H6AlO4", "ligands": {"OAc": "acetato"}, "about": "Each species is calculated as one molecule in vacuum, in its lowest form found. Molecules are chosen to fill series, and some have never been made.", "series": ["The ions of M(OAc)2, in the gas", "The ions of AlX2, in the gas", "The ions of AlMe₂₋ₙ(OAc)ₙ, in the gas", "The ions of Al(OAc)ₙ, in the gas"], "method": {"structure": "The lowest form found of the neutral, a doublet, from starts that the learned potential OrbMol-v2 proposed. It was relaxed in ωB97X-D3(BJ), in PySCF.", "cross_section": "The binary-encounter-Bethe (BEB) model of Kim and Rudd (Phys. Rev. A 50, 3954), a formula with no fitted constant, on the binding and kinetic energies of Hartree–Fock orbitals from PySCF 2.15.1. Those are in def2-TZVP. The level with the largest share (96%) of the orbital that ωB97X-D3(BJ)'s ion lacks is moved to ωB97M-V's vertical ionisation energy, as is any that lies above that, and the others keep Hartree–Fock's energies, which are often too deep. The rates depend strongly on those levels, so they're rougher than the peak. It's the total over all the ions that a collision gives, but leaves out excitation followed by autoionisation. Orbitals of like energies are listed together. Atoms beyond Ne have that basis uncontracted, and SBKJC core potentials, after Huo and Kim (Chem. Phys. Lett. 319, 576). Ionisation from those cores is left out.", "on_G₀W₀'s_levels": "The same sum, on ωB97X-D3(BJ)'s orbitals in that basis, with their binding energies from PySCF's G₀W₀ (density-fitted, by analytic continuation), and with no level moved. Each estimates a band of the photoelectron spectrum, without spin–orbit coupling, though beyond about 20 eV a real band often breaks up into satellites. Levels that DFT puts deeper than 40 eV only keep DFT's energies, and are marked so. A level's make-up is Löwdin's, in the free atoms' orbitals. Each spin has levels of its own, which only roughly stand for the ion's multiplets.", "dipole_and_polarisability": "ωB97M-V without its VV10 term, in PySCF, with all electrons in x2c-TZVPPall and diffuse functions. The polarisability is the electronic part alone, from the dipole in small static fields."}, "checks_against_measurements": ["On 13 measured peak cross sections of main-group molecules (etchants, CO2 and halides of Si, Ga, Ge and Sn), BEB on Hartree–Fock's levels is off by a mean of 1.54 Å² (20.6%), and it misses the limits that were set beforehand (20% in values, 50% in their differences, and 85% of those with the right sign). Its mean signed error is -9.8%, and its largest is 3.71 Å². Its differences between related molecules are 38% off, and 10 of the 11 that are clearly not zero have the right sign. On those 13, BEB on G₀W₀'s levels is off by 22.7%, and misses the limits too. On 7 more (alcohols, oxides of nitrogen and C2H2), which are too few to judge, the two are off by 12.5% and 20.6%, or 16.1% and 19.5% with a rough value for SiMe4.", "The rates, and the cross sections away from the peak, aren't checked.", "On 240 measured photoelectron bands up to 20 eV, of 50 small closed-shell molecules with no metal (matched in order), G₀W₀ is off by a mean of 0.24 eV (1.6%) and at most 1.0 eV, which passes the limit of 3% that was set beforehand. On 58 measured first bands of closed shells, many with heavy atoms, G₀W₀ is off by a mean of 0.15 eV (1.3%) and at most 0.5 eV, which passes the limit of 3% that was set beforehand. Radicals' aren't checked.", "On 16 measured polarisabilities (of hydrides, halides, three metallocenes and OsO4), ωB97M-V is off by a mean of 0.31 Å³ (3.6%), which passes the limit of 6% that was set beforehand, as do its trends. It had no case like this one, so this counts as unchecked."], "vertical_ionisation_energy_eV": {"ωB97M-V": 6.87, "PBE0-D3(BJ)": 7.12, "r²SCAN-D4": 7.13, "B2GP-PLYP-D3(BJ)": 7.04, "CCSD(T)": 7.05}, "Hartree–Fock_orbitals_[binding_eV,kinetic_eV,electrons]": [[7.7, 18.1, 1, "moved to the ionisation energy"], [13.1, 61.5, 4], [13.4, 64.2, 3], [13.8, 61.4, 3], [14.9, 47.5, 1], [15.3, 44.6, 1], [15.4, 35.6, 4], [15.8, 33.6, 4], [17.9, 39.3, 4], [18.6, 53.9, 2], [19.1, 50.2, 4], [19.3, 52.0, 2], [21.1, 60.9, 2], [21.6, 55.0, 2], [28.1, 38.7, 4], [36.4, 77.3, 4], [40.1, 66.1, 4], [308.3, 436.0, 8], [559.8, 794.4, 8]], "BEB_cross_section_Å²": {"8 eV": 0.26, "10 eV": 0.701, "12 eV": 1.05, "15 eV": 1.79, "20 eV": 4.38, "30 eV": 9.3, "50 eV": 14.0, "70 eV": 15.4, "100 eV": 15.6, "200 eV": 13.0, "500 eV": 7.97, "1000 eV": 4.92}, "its_peak": {"eV": 86, "Å²": 15.7}, "BEB_rate_coefficient_for_Maxwellian_electrons_m³_per_s": {"kT = 2 eV": {"value": 7.5e-16, "with_the_methods'_highest_and_lowest_ionisation_energies": [6.3e-16, 7.5e-16]}, "kT = 3 eV": {"value": 3.7e-15, "with_the_methods'_highest_and_lowest_ionisation_energies": [3.4e-15, 3.7e-15]}, "kT = 5 eV": {"value": 1.9e-14, "with_the_methods'_highest_and_lowest_ionisation_energies": [1.8e-14, 1.9e-14]}, "kT = 10 eV": {"value": 9.6e-14, "with_the_methods'_highest_and_lowest_ionisation_energies": [9.4e-14, 9.6e-14]}}, "on_G₀W₀'s_levels": {"G₀W₀_levels_[binding_eV,kinetic_eV,electrons,make-up]": [[7.3, 20.7, 1, "40% Al 3p, 40% Al 3s"], [11.8, 65.7, 6, "98% O 2p"], [11.9, 66.3, 2, "95% O 2p"], [12.4, 59.5, 2, "69% O 2p, 22% C 2p"], [13.8, 46.8, 2, "44% O 2p, 32% C 2p"], [14.4, 37.3, 4, "44% C 2p, 26% O 2p"], [14.9, 35.5, 4, "49% C 2p, 31% H 1s"], [16.4, 37.9, 2, "50% C 2p, 34% O 2p"], [16.7, 50.6, 4, "49% O 2p, 31% C 2p"], [16.8, 42.9, 2, "46% O 2p, 38% C 2p"], [17.1, 53.7, 3, "57% O 2p, 22% C 2p"], [17.4, 51.9, 1, "57% O 2p, 20% C 2p"], [18.8, 58.5, 2, "34% O 2p"], [19.3, 52.2, 2, "38% O 2p"], [24.7, 39.3, 4, "48% C 2s, 23% H 1s"], [30.7, 78.6, 4, "68% O 2s, 26% C 2p"], [34.1, 66.2, 4, "51% O 2s, 24% C 2s"], [282.0, 435.5, 8, "99% C 1s", "DFT's"], [523.3, 793.8, 8, "100% O 1s", "DFT's"]], "BEB_cross_section_Å²": {"8 eV": 0.122, "10 eV": 0.486, "12 eV": 0.829, "15 eV": 2.12, "20 eV": 5.57, "30 eV": 11.2, "50 eV": 16.3, "70 eV": 17.8, "100 eV": 17.8, "200 eV": 14.7, "500 eV": 8.96, "1000 eV": 5.51}, "its_peak": {"eV": 84, "Å²": 18.0}, "BEB_rate_coefficient_for_Maxwellian_electrons_m³_per_s": {"kT = 2 eV": 6e-16, "kT = 3 eV": 3.7e-15, "kT = 5 eV": 2.2e-14, "kT = 10 eV": 1.1e-13}, "agreement": "Its first level, at 7.33 eV, is 7% above ωB97M-V's vertical ionisation energy. Its peak is 15% above that on Hartree–Fock's levels, and its rate at kT = 3 eV is 1% below theirs."}, "in_ωB97M-V": {"dipole_moment_D": 2.28, "mean_polarisability_Å³": 13.8}, "atoms_in_ωB97X-D3(BJ)_Å": "Al 0.000 0.000 0.000; O 0.914 1.358 -0.958; C 0.099 2.233 -0.488; C 0.267 3.687 -0.800; O -0.817 1.793 0.265; H 0.494 3.814 -1.867; H 1.130 4.062 -0.228; H -0.630 4.250 -0.518; O 0.608 -1.500 -1.154; C -0.585 -1.555 -1.573; C -1.057 -2.589 -2.546; O -1.396 -0.686 -1.086; H -0.206 -3.058 -3.055; H -1.749 -2.135 -3.268; H -1.612 -3.357 -1.985", "run_times": ["ωB97X-D3(BJ) relaxations of a neutral species, with its vibrations, and its single points in four functionals and with spin–orbit coupling, and its ions at that structure, its Hartree–Fock orbitals and its dipole in small fields, in PySCF (15 atoms): 844 s on 8 vCPUs (Intel Xeon).", "ωB97X-D3(BJ) single points of a neutral and its cation, with the neutral's Hartree–Fock orbitals and G0W0 levels, in PySCF (15 atoms): 160 s on 8 vCPUs (Intel Xeon)."]}